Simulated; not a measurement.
{"formula": "C7H7ClCuNO", "space_group": "P2_1/c", "property": "relaxed structure and formation energy", "method": {"name": "r²SCAN+rVV10", "program": "dft", "known_error": "On molecular and organic crystals with hydrogen in our tests, none with a Hubbard U, it put 14 formation energies 0.1 eV per atom below their measured enthalpies, and made volumes 5% too small, on average. Its competing phases and elements may have used any of our builds. Put on one zero, their energies agreed within 0.13 meV per atom in nine of ten, but about one magnetic run in fifty ended in another state."}, "notes": ["The hull is built from a list of measured and predicted phases of these elements, in the same method. Most of those were relaxed by a learned potential and then loosely by DFT, which in a few left the potential's cell as it was.", "In our tests the cohesive energies of 22 transition metals missed by 0.4 eV per atom on average, and a compound carries its elements' errors in proportion.", "The formation energy leaves out zero-point energy, which matters with so much hydrogen.", "An organic compound can lie far above the hull and still keep, since its bonds change only over high barriers.", "The groups are judged by their atoms' distances, and leave out bonds to metals.", "A label such as H1 counts that element's sites, in the structure's order.", "The formation energy is relative to N₂ molecules, H₂ molecules, fcc Cu, graphite, O₂ molecules and Cl₂ molecules.", "Our list of phases has no other structure of this formula, so none was compared.", "r²SCAN binds monovalent Cu in halides too weakly against divalent Cu and the metal, by 0.3 to 0.5 eV for each Cu atom in our tests against measurement. So it makes the real CuCl, CuBr and CuI unstable, and halides with less Cu too stable.", "r²SCAN+rVV10 puts Cu's and Ag's filled d levels too high, so such a compound's gap is typically 0.6 to 1.1 eV too narrow, and can close."], "structure": {"cell": {"a": 3.687, "b": 15.822, "c": 12.886, "beta": 97.55}, "sites": [["N", "4e", 0.2016, 0.1579, 0.0963], ["H", "4e", 0.0563, 0.7305, 0.5249], ["H", "4e", 0.1381, 0.1477, 0.7752], ["H", "4e", 0.2097, 0.0237, 0.6302], ["H", "4e", 0.1555, 0.5412, 0.7985], ["H", "4e", 0.2344, 0.0122, 0.4218], ["H", "4e", 0.4137, 0.2166, 0.3477], ["H", "4e", 0.4488, 0.0955, 0.2276], ["Cu", "4e", 0.2462, 0.0615, 0.0031], ["C", "4e", 0.0179, 0.1983, 0.6186], ["C", "4e", 0.0465, 0.2298, 0.0579], ["C", "4e", 0.0824, 0.5382, 0.8781], ["C", "4e", 0.1535, 0.6211, 0.933], ["C", "4e", 0.1543, 0.2018, 0.7247], ["C", "4e", 0.3076, 0.2232, 0.2656], ["C", "4e", 0.3279, 0.155, 0.1993], ["O", "4e", 0.3435, 0.6266, 0.0179], ["Cl", "4e", 0.3251, 0.5608, 0.6118]], "relaxed_in": "r²SCAN+rVV10", "before_relaxation": {"source": "a measured one from the Crystallography Open Database", "space_group": "P2_1/c", "cell": {"a": 3.823, "b": 15.99, "c": 13.1, "beta": 99.77}, "sites": [["N", "4e", 0.2096, 0.1628, 0.0995], ["H", "4e", 0.0328, 0.7371, 0.5074], ["H", "4e", 0.1299, 0.1592, 0.7721], ["H", "4e", 0.1406, 0.0269, 0.6487], ["H", "4e", 0.2028, 0.5472, 0.8055], ["H", "4e", 0.2314, 0.0021, 0.41], ["H", "4e", 0.3765, 0.216, 0.338], ["H", "4e", 0.4307, 0.1085, 0.2283], ["Cu", "4e", 0.2516, 0.0682, 0.0034], ["C", "4e", 0.0252, 0.1976, 0.6245], ["C", "4e", 0.0572, 0.2335, 0.0631], ["C", "4e", 0.1063, 0.5413, 0.8682], ["C", "4e", 0.1452, 0.6211, 0.9261], ["C", "4e", 0.1475, 0.2042, 0.7284], ["C", "4e", 0.2963, 0.2221, 0.2673], ["C", "4e", 0.3254, 0.158, 0.2013], ["O", "4e", 0.3126, 0.6249, 0.0127], ["Cl", "4e", 0.3331, 0.5604, 0.6045]]}}, "values": {"formation_energy_eV_per_atom": -0.195, "energy_above_hull_meV_per_atom": 236, "cohesive_energy_eV_per_atom": 4.83, "band_gap_eV": 1.13, "gap_is_direct": false, "least_direct_gap_eV": 1.25, "density_g_per_cm3": 1.96, "volume_Å3_per_atom": 10.35, "magnetic_order": "none", "covalent_groups_of_non_metals_per_formula_unit": {"C7H7NO": 1}, "dimensions_of_bonding": 1, "is_polar": false, "nearest_neighbours_Å": {"H–C": 1.08, "C–O": 1.22, "N–C": 1.34, "C–C": 1.38, "N–Cu": 1.96, "Cu–Cl": 2.3}, "neighbours": {"N": "2 C at 1.34 and 1.35 Å (118° apart) and 1 Cu at 1.96 Å", "H1, H2, H3, H4, H5, H6 and H7": "1 C at 1.08 to 1.09 Å", "Cu": "1 N at 1.96 Å, 3 Cl (1 at 2.30, 1 at 2.38 and 1 at 2.41 Å) and 2 Cu at 2.66 and 2.71 Å [CuNCl₃ tetrahedron, angles 103 to 121°]", "C1": "3 C (2 at 1.39 and 1 at 1.49 Å)", "C2 and C7": "1 H at 1.08 Å, 1 N at 1.34 to 1.35 Å and 1 C at 1.38 to 1.39 Å (N–C–C 123°)", "C3": "3 H at 1.09 Å and 1 C at 1.50 Å", "C4": "1 O at 1.22 Å and 2 C at 1.49 and 1.50 Å", "C5 and C6": "1 H at 1.08 Å and 2 C at 1.38 to 1.39 Å (C–C–C 119°)", "O": "1 C at 1.22 Å", "Cl": "3 Cu (1 at 2.30, 1 at 2.38 and 1 at 2.41 Å)"}, "lowest_mixture_of_other_formulas": [{"formula": "C", "share_of_atoms": 0.375}, {"formula": "NH4Cl", "space_group": "P-43m", "share_of_atoms": 0.333, "formation_energy_eV_per_atom": -0.706, "structure_is_from": "the Materials Project"}, {"formula": "H2O", "space_group": "R-3", "share_of_atoms": 0.167, "formation_energy_eV_per_atom": -1.067, "structure_is_from": "the Materials Project"}, {"formula": "CH4", "space_group": "I-43m", "share_of_atoms": 0.069, "formation_energy_eV_per_atom": -0.258, "structure_is_from": "the Materials Project"}, {"formula": "Cu", "share_of_atoms": 0.056}], "energy_above_that_mixture_meV_per_atom": 236}, "measured": ["Measured at 291 K: a = 3.823 Å, b = 15.990 Å, c = 13.100 Å and β = 99.77° (Lennartson et al., Acta Crystallographica E, 2005; COD 2206121). The relaxed volume is 5.6% smaller. In the measured cell, the relaxed fractional coordinates put every atom but H within 0.18 Å of its measured place, and every H within 0.40 Å. A measured place of H is often rough, above all where it was found with X-rays, which hardly see H and put it too near the atom that it is bonded to."], "notes_on_the_results": {"notes": ["DFT reaches this structure both by itself and after a learned potential has taken the relaxation's first steps. No distortion of lower symmetry was looked for, except any that an order of spins or orbitals brings, so the crystal may be unstable against one.", "Its volume ends 6% smaller than in the measured structure from which it began. The calculation leaves out thermal and zero-point expansion.", "Through its 1 N and 3 Cl, Cu shares edges with 2 Cu, and corners with 2 Cu (Cu–Cl–Cu 103°). That count leaves out C and O.", "The strongest bonds, judged by their lengths, form chains, and the shortest contact between those is H–O at 2.33 Å. Between atoms other than H it is C–O at 3.29 Å.", "No lower state came from starting with parallel or opposed spins.", "The band gap is indirect, from a point near k = (0.05, 0, −0.17) to the zone-boundary point k = (0.5, 0, 0). The least direct gap lies at a point near k = (0.05, 0, −0.06). Here k is in the reciprocal axes of the conventional cell."]}, "run_times": {"relaxation_and_ground_state": ["The learned potential PET-MAD, first guess at the structure, which DFT may not use (72 atoms): 36 s on 4 vCPUs (AMD EPYC).", "r²SCAN+rVV10 single point, 4 runs (72 atoms): from 9 s (10 k-points, light settings) to 22 s (12 k-points, spin-polarised) on 16 vCPUs (AMD EPYC), summing to 67 s.", "r²SCAN+rVV10 relaxation, 3 runs (72 atoms): from 27 s (60 k-points, 2 steps) to 49 s (12 k-points, 15 steps) on 16 vCPUs (AMD EPYC), summing to 1.9 min.", "r²SCAN+rVV10 single point with band energies, 3 runs (72 atoms, 12 k-points): from 18 s (bands at 25 k-points) to 33 s (bands at 58 k-points) on 16 vCPUs (AMD EPYC), summing to 76 s.", "Together these used 70 vCPU-minutes."]}}